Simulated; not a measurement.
{"formula": "Pd3Au4Zn2", "space_group": "C2/m", "property": "orbital make-up of the electronic states", "method": {"name": "r²SCAN, with Löwdin's projections of the states", "program": "our DFT code", "known_error": "In our tests on 61 crystals, our DFT code and VASP agreed within 0.05 eV on a centre and 1 point on a share nine times in ten, but another choice of orbitals often changes a share by 10 to 60% of itself, and typically moves a centre by 0.1 eV, or by 0.3 for an early metal's d and 0.7 for a metal's p."}, "notes": ["Our DFT code projects the states on free atoms' orbitals, made orthogonal by Löwdin's method, and our own script averages over energy, so counts and shares are approximate.", "A shell's centre is the mean energy of the middle 80% of its filled states, over all its element's atoms, and its marks are the means around their 10% and 90% points. Its count includes its share of the bonds, so a formally empty shell has one too.", "In our tests against measurement (in arXiv:1505.05245 and arXiv:2007.11150), r²SCAN put the d states of Zn and Cd 1.6 to 3.2 eV too high.", "Energies are from the Fermi level, and states are counted down to −12 eV, or −17 for Zn 3d. A shell may have gaps between its marks, so its centre is a mean and needn't be a level. Weight in a distant band can pull a mark far out, and the centre too.", "Densities of states are of both spins, and are converged to about 5%, except beside narrow peaks and in dips. Those at the Fermi level are averaged over about 0.1 eV, so beside a steep edge they take in its tail.", "These states are calculated without spin–orbit coupling, which would split Au 5d."], "caution": "Some of these results are doubtful; see the notes after them.", "values": {"filled_shells": {"Pd 4d": {"electrons_per_atom": 9.5, "centre_eV": -2.51, "lower_mark_eV": -5.0, "upper_mark_eV": -1.0}, "Au 5d": {"electrons_per_atom": 9.8, "centre_eV": -4.32, "lower_mark_eV": -6.0, "upper_mark_eV": -2.2}, "Zn 3d": {"electrons_per_atom": 10.0, "centre_eV": -7.38, "lower_mark_eV": -7.7, "upper_mark_eV": -6.5}}, "states_at_the_fermi_level_per_eV_per_atom": 0.3, "mean_states_per_eV_per_atom_in_ranges_from_the_fermi_level": {"−1.5 to 0 eV": 0.78, "−0.3 to 0 eV": 0.34, "0 to 0.3 eV": 0.29, "0 to 1.5 eV": 0.29}, "shares_at_the_fermi_level_percent": {"Pd 4d": 32, "Au 5d": 14, "the rest": 54}, "states_at_the_fermi_level_per_eV_per_atom_of_its_element": {"Pd 4d": 0.29, "Au 5d": 0.093, "Zn 3d": 0.005}}, "structure": {"cell": {"a": 15.963, "b": 2.85, "c": 6.613, "beta": 101.86}, "sites": [["Pd", "2a", 0, 0, 0], ["Pd", "4i", 0.1143, 0, 0.384], ["Au", "4i", 0.2737, 0, 0.2822], ["Au", "4i", 0.4479, 0, 0.3069], ["Zn", "4i", 0.3556, 0, 0.9276]], "relaxed_in": "r²SCAN", "starting_structure": "a calculated one from the Alexandria database"}, "ground_state": {"method": "r²SCAN", "program": "our DFT code", "energy_above_hull_meV_per_atom": 97, "magnetic_order": "none"}, "notes_on_the_results": {"notes": ["Within 1.5 eV of the Fermi level the density of states, per eV and atom and averaged over about 0.1 eV, is highest (1.40) at −1.20 eV. Within 1.5 eV of the Fermi level it is lowest (0.26) at the upper end of that range.", "The rest of the states lies in shells that aren't named, such as most elements' outer s, or in no orbital, as between the atoms. At the Fermi level it is so large that the named shells are a poor description. Most metals' empty p shells aren't projected on, so their neighbours' counts and shares take in part of that weight."]}, "run_times": {"this_property": ["Our DFT code, r²SCAN single point with density of states (9 atoms, 1,014 k-points, 5,290-point k-mesh for the density of states): 2.5 min on 16 vCPUs (Intel Xeon)."]}}